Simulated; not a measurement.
{"material": "GaN with Sb on 33.3% of the cation sites, stress-free", "wanted": "its permittivity, stiffness and piezoelectric constants", "series": ["GaN with 16 X on cation sites, in a cell of 48 formula units, stress-free: the element X changes", "GaN with n Sb on cation sites, in a cell of 48 formula units, stress-free: the number n changes"], "method": "Plane-wave PAW DFT in our DFT code, at 0 K, in a neutral periodic cell of 48 formula units, Ga32Sb16N48, with a smooth cutoff centred at 570 eV (510 in HSE06). Structures were searched with the learned potential PET-MAD, and relaxed on the forces of r²SCAN+rVV10. The cations are in one fixed quasi-random arrangement. The cell's a and c are relaxed, and it keeps its hexagonal shape. Values in r²SCAN, PBEsol, LDA and HSE06 are each relaxed again in that functional, on its own lattice. Gaps are between the last filled and the first empty level on four k-points that include Γ, after a search for lower electronic states. Optical permittivities and Born charges are by perturbation theory, on k-points that our DFT code refines. The ions' harmonic response, the stiffness and the Berry phases are by finite differences on a shifted 2×2×2 k-mesh, and in HSE06 on those four points.", "definitions": "Permittivities are relative and at fixed strain, stiffnesses are at fixed field, and piezoelectric constants are the proper ones. All are those of one domain, with no part from moving walls, hopping defects or a change of phase. Axis 3 is c, from a cation to the anion that it bonds along c, and the tensors are averaged about it. d33f = e33/C33 and e31f = e31 − e33·C13/C33 are a clamped film's, kt² = e33²/(e33² + ε₀·ε33·C33), and the sound speed is the longitudinal one at open circuit. The effective polar frequency is that at which one vibration with all the Born charges' strength would give the ions' part of the permittivity. The shifts are means along axis 3, for a field or a strain along it, and linearity is tested only there. Coordinations are Hoppe's effective ones.", "known_errors": ["Mean errors of r²SCAN+rVV10 against measurements at room temperature, with marks that were set beforehand: undoped wurtzites' stiffness, 5% on 15 values (mark 10%); undoped wurtzites' piezoelectric constants, 17% on 6 values (mark 20%); undoped wurtzites' static permittivity, 8% on 5 values (mark 15%); d33 in wurtzite alloys other than AlScN, 57% on 4 values (mark 30%), which misses; their gain in d33, 37% on 6 changes with doping (mark 50%); wurtzites' optical permittivity, 12% on 11 values (mark 10%) and 37% on 5 changes with doping (mark 50%), which misses.", "For GaN alone, the sizes were off by these amounts: static permittivity +0 to +1% (2 values); stiffness −2 to +5% (5 values); optical permittivity +1% (1 value).", "Most alloys' measured values are films' or resonators', and laboratories differ by up to about half, so that error may not all be the method's. Strained films, GaN's piezoelectric constants and hosts other than AlN, GaN and ZnO weren't checked against measurements.", "Against denser k-meshes, in three alloys, the semilocal permittivities, stiffnesses and e33 moved by 0.2% at most, and the shears' e by under 2%.", "In 8 polar cells VASP, along our DFT code's patterns of shifts, differed on average by 12.6% in the ions' part of ε33, 1.2% in e33 and 0.3% in C33.", "In 12 nitride alloys, the standard deviation between two or three quasi-random arrangements was 0 to 8% in e33, 1 to 12% in d33f and 0 to 5% in ε33."], "doubts": ["Some of these results are doubtful; see the notes after them."], "phases": {"wurtzite": {"static_permittivity_33": {"r²SCAN+rVV10": 28.28, "r²SCAN": 24.08, "PBEsol": 28.42, "LDA": 27.74, "HSE06": 27.08}, "static_permittivity_11": {"r²SCAN+rVV10": 18.16, "r²SCAN": 15.76, "PBEsol": 19.77, "LDA": 19.3, "HSE06": 20.93}, "optical_permittivity_33": {"r²SCAN+rVV10": 9.61, "r²SCAN": 9.0, "PBEsol": 11.19, "LDA": 10.88, "HSE06": 8.4}, "optical_permittivity_11": {"r²SCAN+rVV10": 8.39, "r²SCAN": 7.88, "PBEsol": 9.65, "LDA": 9.4, "HSE06": 7.37}, "e33_C_per_m2": {"r²SCAN+rVV10": -1.56, "r²SCAN": -0.96, "PBEsol": -0.92, "LDA": -0.68, "HSE06": -2.18}, "e31_C_per_m2": {"r²SCAN+rVV10": -0.64, "r²SCAN": -0.63, "PBEsol": -0.48, "LDA": -0.58, "HSE06": -0.75}, "e15_C_per_m2": {"r²SCAN+rVV10": -0.05, "r²SCAN": 0.16, "PBEsol": -0.02, "LDA": -0.03, "HSE06": 0.03}, "d33_pm_per_V": {"r²SCAN+rVV10": -12.1, "r²SCAN": -4.8, "PBEsol": -5.8, "LDA": -3.0, "HSE06": -18.9}, "d31_pm_per_V": {"r²SCAN+rVV10": 1.1, "r²SCAN": -1.1, "PBEsol": 0.0, "LDA": -0.9, "HSE06": 0.2}, "d15_pm_per_V": {"r²SCAN+rVV10": -1.1, "r²SCAN": 3.5, "PBEsol": -0.4, "LDA": -0.5, "HSE06": 0.6}, "d33f_pm_per_V": {"r²SCAN+rVV10": -10.82, "r²SCAN": -5.57, "PBEsol": -5.74, "LDA": -4.1, "HSE06": -18.81}, "e31f_C_per_m2": {"r²SCAN+rVV10": 0.25, "r²SCAN": -0.3, "PBEsol": 0.0, "LDA": -0.19, "HSE06": 0.04}, "thickness_coupling_kt2_percent": {"r²SCAN+rVV10": 6.3, "r²SCAN": 2.5, "PBEsol": 2.1, "LDA": 1.1, "HSE06": 14.6}, "C33_GPa": {"r²SCAN+rVV10": 145, "r²SCAN": 173, "PBEsol": 160, "LDA": 166, "HSE06": 116}, "C11_GPa": {"r²SCAN+rVV10": 223, "r²SCAN": 216, "PBEsol": 208, "LDA": 220, "HSE06": 212}, "C12_GPa": {"r²SCAN+rVV10": 89, "r²SCAN": 90, "PBEsol": 87, "LDA": 92, "HSE06": 74}, "C13_GPa": {"r²SCAN+rVV10": 82, "r²SCAN": 60, "PBEsol": 84, "LDA": 95, "HSE06": 42}, "C44_GPa": {"r²SCAN+rVV10": 48, "r²SCAN": 45, "PBEsol": 47, "LDA": 48, "HSE06": 46}, "sound_speed_along_c_km_per_s": {"r²SCAN+rVV10": 4.91, "r²SCAN": 5.33, "PBEsol": 5.06, "LDA": 5.06, "HSE06": 4.63}, "gap_eV": {"r²SCAN+rVV10": 0.83, "r²SCAN": 0.92, "PBEsol": 0.67, "LDA": 0.71, "HSE06": 1.15}, "lattice_constants_A": {"r²SCAN+rVV10": [3.292, 5.587], "r²SCAN": [3.286, 5.76], "PBEsol": [3.299, 5.571], "LDA": [3.269, 5.524], "HSE06": [3.294, 5.634]}, "what_explains_them_in_r²SCAN+rVV10": {"c_over_a": 1.697, "mean_u": 0.3691, "least_and_most_buckling_of_a_column_A": [0.03, 1.23], "volume_per_cation_site_A3": 26.22, "density_g_per_cm3": 6.402, "by_element": {"Ga": {"coordination": 3.9, "bond_A": 1.972, "bader_charge_e": 1.64, "born_charge_11_33_e": [2.93, 2.98], "shift_against_N_pm_per_MV_per_cm": 0.62, "shift_against_N_pm_per_percent_of_strain": 0.04}, "Sb": {"coordination": 3.2, "bond_A": 2.126, "bader_charge_e": 1.51, "born_charge_11_33_e": [2.91, 3.72], "shift_against_N_pm_per_MV_per_cm": 0.83, "shift_against_N_pm_per_percent_of_strain": -0.16}, "N": {"coordination": 3.6, "bond_A": 1.999, "bader_charge_e": -1.6, "born_charge_11_33_e": [-2.92, -3.23]}}, "largest_shear_stress_that_the_held_shape_leaves_GPa": 1.8, "effective_polar_frequency_11_33_per_cm": [381, 306], "ions'_part_of_the_permittivity_33": {"linear": 18.67, "between fields of ±1 MV/cm": 18.66}, "with_the_ions_clamped": {"e33_C_per_m2": -0.86, "C33_GPa": 321}, "ions'_part_of_e33_C_per_m2": {"linear": -0.7, "between strains of ±0.5%": -0.72}}}}, "changes": {"from": "GaN, stress-free", "the wurtzite phase's static permittivity along c": {"r²SCAN+rVV10": 17.74, "r²SCAN": 13.45, "PBEsol": 17.23, "LDA": 17.04, "HSE06": 16.8, "methods_agree_on_the_sign": "yes"}, "the wurtzite phase's e33, in C/m²": {"r²SCAN+rVV10": -2.35, "r²SCAN": -1.69, "PBEsol": -1.67, "LDA": -1.49, "HSE06": -2.95, "methods_agree_on_the_sign": "yes"}, "the wurtzite phase's d33 with its plane clamped, in pm/V": {"r²SCAN+rVV10": -12.78, "r²SCAN": -7.39, "PBEsol": -7.7, "LDA": -6.08, "HSE06": -20.73, "methods_agree_on_the_sign": "yes"}, "the wurtzite phase's thickness coupling kt², in %": {"r²SCAN+rVV10": 4.7, "r²SCAN": 1.1, "PBEsol": 0.6, "LDA": -0.6, "HSE06": 13.0, "methods_agree_on_the_sign": "no"}, "the wurtzite phase's C33, in GPa": {"r²SCAN+rVV10": -259, "r²SCAN": -226, "PBEsol": -222, "LDA": -243, "HSE06": -285, "methods_agree_on_the_sign": "yes"}}, "r²SCAN+rVV10_structure_of_the_wurtzite_phase": {"cell_A": [[9.875, 0.0, 0.0], [0.0, 11.403, 0.0], [0.0, 0.0, 11.174]], "fractional_positions": {"Ga": "0.9824 0.0098 0.0229; 0.1464 0.2423 0.0179; 0.0045 0.1643 0.2712; 0.9986 0.0136 0.5282; 0.1743 0.2529 0.5116; 0.9895 0.1622 0.7693; 0.1664 0.3986 0.7375; 0.9879 0.6814 0.2934; 0.1613 0.9363 0.2730; 0.0052 0.4990 0.4919; 0.9989 0.6603 0.7226; 0.1399 0.9141 0.7730; 0.3363 0.1668 0.2564; 0.5379 0.4020 0.2174; 0.5229 0.2570 0.4772; 0.3522 0.4988 0.9747; 0.5137 0.7349 0.9649; 0.4979 0.9275 0.2757; 0.5155 0.7643 0.4884; 0.5069 0.9142 0.7367; 0.8146 0.2615 0.9959; 0.6797 0.1592 0.2649; 0.6812 0.0113 0.5082; 0.8426 0.2461 0.5098; 0.6806 0.1656 0.7388; 0.8461 0.4104 0.7195; 0.6722 0.4832 0.9491; 0.8393 0.9267 0.2800; 0.6768 0.5098 0.4932; 0.8381 0.7635 0.5188; 0.6669 0.6704 0.7353; 0.8171 0.9164 0.7652", "Sb": "0.1651 0.4287 0.2423; 0.0050 0.4848 0.9779; 0.1369 0.7285 0.0100; 0.1866 0.7636 0.4801; 0.3209 0.9647 0.9981; 0.5128 0.2578 0.0060; 0.3460 0.0279 0.5273; 0.3262 0.1562 0.7861; 0.5049 0.4056 0.7100; 0.3281 0.6532 0.2222; 0.3485 0.5112 0.4720; 0.3213 0.6658 0.7334; 0.6290 0.9863 0.0093; 0.8129 0.4124 0.2698; 0.8056 0.7513 0.0201; 0.6559 0.6765 0.2515", "N": "0.9978 0.0060 0.2038; 0.1623 0.2424 0.1980; 0.0099 0.1708 0.4516; 0.1698 0.4101 0.4340; 0.9869 0.0006 0.7080; 0.1515 0.2291 0.6956; 0.9785 0.1719 0.9534; 0.1850 0.3977 0.9200; 0.9835 0.5118 0.2720; 0.1485 0.7727 0.2940; 0.9994 0.6729 0.4745; 0.1677 0.9492 0.4601; 0.0125 0.4910 0.6688; 0.1527 0.7678 0.6903; 0.0463 0.6286 0.8820; 0.1183 0.9009 0.9492; 0.3294 0.0020 0.2195; 0.5093 0.2320 0.2129; 0.3409 0.1853 0.4353; 0.5234 0.4194 0.4118; 0.3271 0.9724 0.7889; 0.5576 0.2554 0.6458; 0.2581 0.1265 0.9573; 0.4977 0.4285 0.8815; 0.4415 0.5142 0.1267; 0.6177 0.7859 0.0998; 0.4744 0.7561 0.3126; 0.5103 0.9398 0.4543; 0.3257 0.4104 0.6325; 0.4981 0.7548 0.6655; 0.3337 0.6746 0.9237; 0.5805 0.8674 0.8785; 0.6733 0.9971 0.2268; 0.8482 0.2422 0.2097; 0.6860 0.1682 0.4395; 0.8371 0.4114 0.4605; 0.6695 0.0040 0.6826; 0.8463 0.2435 0.6846; 0.6716 0.1667 0.9147; 0.8457 0.4094 0.8901; 0.6673 0.3663 0.0691; 0.8388 0.7659 0.2368; 0.6845 0.6770 0.4571; 0.8461 0.9264 0.4599; 0.6732 0.5053 0.6681; 0.8325 0.7549 0.6955; 0.6667 0.6414 0.9046; 0.8250 0.9307 0.9547"}}, "notes_on_the_results": {"doubts": ["The methods disagree widely on the wurtzite phase's d33 with its plane clamped, in pm/V: from -18.81 to -4.1."]}, "run_times": ["one phase's search with PET-MAD, and its r²SCAN+rVV10 relaxations in our DFT code, 2 runs (96 atoms): 391 to 606 s each on 8 vCPUs (AMD EPYC).", "r²SCAN+rVV10 relaxations and responses to fields and strains, for 1 phase, in our DFT code (96 atoms): 174 s on one H200.", "the phases relaxed again in r²SCAN, in our DFT code, with steps from PET-MAD (96 atoms): 248 s on 8 vCPUs (AMD EPYC).", "r²SCAN relaxations and responses to fields and strains, for 1 phase, in our DFT code (96 atoms): 134 s on one H200.", "the phases relaxed again in PBEsol, in our DFT code, with steps from PET-MAD (96 atoms): 56 s on 8 vCPUs (AMD EPYC).", "PBEsol relaxations and responses to fields and strains, for 1 phase, in our DFT code (96 atoms): 98 s on one H200.", "the phases relaxed again in LDA, in our DFT code, with steps from PET-MAD (96 atoms): 62 s on 8 vCPUs (AMD EPYC).", "LDA relaxations and responses to fields and strains, for 1 phase, in our DFT code (96 atoms): 93 s on one H200.", "HSE06 relaxations and responses to fields and strains, for 1 phase, in our DFT code (96 atoms): 370 s on one H200."]}